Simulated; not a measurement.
{"formula": "C16H13ClO2S", "space_group": "P-1", "property": "point defect", "of": {"defect": "F on O's site", "site": ["O", "2i", 0.3088, 0.6839, 0.301]}, "method": {"name": "HSE06 supercell at one k-point, with the atoms held where r²SCAN+rVV10 left them after a search in PBEsol, and corrected for its size", "program": "VASP 6.6.1, with our DFT code for the band gap and the permittivities, and pydefect 0.10.1 for the correction"}, "notes": ["Charges from +1 to −1 were calculated, in a supercell of 132 atoms whose images lie 9.2 Å apart. There, at one mean-value k-point, away from Γ, VASP relaxed twelve defect structures with PBEsol, and then, with r²SCAN+rVV10, the best at each charge that the defect held. A relaxation stops, often at its first step in the second functional, once it is predicted to gain under 4 meV more in the first or 8 meV in the second, and that gain is counted. One that runs out of steps may have up to 50 meV left. The size correction (after Kumagai and Oba) uses a static permittivity of 2.6 to 4.7 by axis. Of two sites it is on the one that is lowest at a charge of +1, by 2.21 eV in PBEsol. Its other charges were started only there, and on another site its levels may differ.", "Only the nearest neighbours are listed, so longer bonds may be left out.", "The remaining notes are on the crystal's structure and ground state.", "In a crystal of molecules, the gap in r²SCAN+rVV10 was typically 35 to 45% narrower than by G₀W₀ in our tests."], "caution": "Some of these results are doubtful; see the notes after them.", "structure": {"cell": {"a": 8.394, "b": 7.443, "c": 10.994, "alpha": 90, "beta": 96.54, "gamma": 109.34}, "sites": [["C", "2i", -0.0142, 0.245, 0.4682], ["C", "2i", 0.0031, 0.2308, 0.2455], ["C", "2i", 0.0694, 0.8421, 0.8712], ["C", "2i", 0.0867, 0.8325, 0.6537], ["C", "2i", 0.0817, 0.7493, 0.4241], ["C", "2i", 0.0581, 0.3408, 0.6684], ["C", "2i", 0.0757, 0.3859, 0.7936], ["C", "2i", 0.2325, 0.9773, 0.8923], ["C", "2i", 0.248, 0.9718, 0.6743], ["C", "2i", 0.2031, 0.3881, 0.6072], ["C", "2i", 0.2395, 0.4768, 0.8498], ["C", "2i", 0.3101, 0.0487, 1.0197], ["C", "2i", 0.3203, 0.0416, 0.7919], ["C", "2i", 0.3195, 0.0395, 0.3364], ["C", "2i", 0.3662, 0.4789, 0.663], ["C", "2i", 0.3831, 0.5239, 0.7875], ["H", "2i", 0.0332, 0.644, 0.1562], ["H", "2i", -0.0005, 0.2113, 0.0514], ["H", "2i", 0.1266, 0.3418, 0.2593], ["H", "2i", 0.2388, 0.128, 0.0599], ["H", "2i", 0.2201, 1.0181, 0.2597], ["H", "2i", 0.3171, 0.0296, 0.5978], ["H", "2i", 0.3056, 0.1362, 0.4057], ["H", "2i", 0.4415, 0.1421, 1.0218], ["H", "2i", 0.3077, 0.9294, 0.0784], ["H", "2i", 0.4453, 0.1497, 0.8048], ["H", "2i", 0.4457, 0.0936, 0.3066], ["H", "2i", 0.4922, 0.4082, 0.1628], ["H", "2i", 0.5232, 0.4914, 0.3855], ["O", "2i", 0.1598, 0.3288, 0.4867], ["O", "2i", 0.3088, 0.6839, 0.301], ["S", "2i", 0.2987, 0.8122, 0.4026], ["Cl", "2i", 0.268, 0.5378, 1.006]], "relaxed_in": "r²SCAN+rVV10", "starting_structure": "a measured one from the Crystallography Open Database"}, "values": {"host_band_gap_eV": 3.48, "stable_charges": [1, 0, -1], "transition_levels": [{"charges": "+1/0", "above_valence_band_eV": 0.9, "below_conduction_band_eV": 2.57}, {"charges": "0/-1", "above_valence_band_eV": 1.65, "below_conduction_band_eV": 1.83}]}, "ground_state": {"method": "r²SCAN+rVV10", "program": "our DFT code", "energy_above_hull_meV_per_atom": 219, "magnetic_order": "none"}, "notes_on_the_results": {"notes": ["VASP then ran HSE06 on three of the defect's structures and on the perfect cell, with the atoms held. Those are the states that were stable in r²SCAN or might become so, and the hybrid hasn't tested any other charge. The valence-band top is the perfect cell's highest level, moved by r²SCAN's step from its k-point to the true top, and the gap of 3.5 eV is HSE06's by our DFT code.", "As the Fermi level rises through the gap, the defect's charge goes from +1 to 0, then −1. (+1/0) lies 0.90 eV above the valence-band top and 2.57 eV below the conduction-band bottom. (0/−1) lies 1.65 eV above the valence-band top and 1.83 eV below the conduction-band bottom.", "Counting from the valence-band top, the study from r²SCAN+rVV10's energies, in the same gap, has (+1/0) at 0.72 eV; (0/−1) at 1.68 eV.", "At a charge of +1, it has 1 S at 1.63 Å, where O had 1 S at 1.50 Å, and lies 0.3 Å off the site. At a charge of 0, with one unpaired electron and 84% of the atoms' spin on one S and one F, it has 1 S at 2.12 Å and 3 H at 2.27 to 2.37 Å, where O had 1 S at 1.50 Å and 2 H at 2.45 to 2.51 Å, and lies 0.5 Å off the site. At a charge of −1, it has 2 H at 1.74 to 2.09 Å, where O had 1 S at 1.50 Å (of which 1 S is now 3.25 Å away), and lies 1.7 Å off the site.", "At a charge of 0, HSE06 leaves a force of 0.9 eV/Å, net of any in the perfect cell, on an atom, so that state might gain up to some tenths of an eV by relaxing.", "HSE06 often makes so wide a gap too narrow, by a few tenths of an eV or, in the widest, by over 2 eV, so levels may lie further from one edge or both than is given, and one just inside the true gap may be missed.", "The remaining notes are on the crystal's structure and ground state.", "The crystal's relaxation moved far from the starting structure.", "Its volume ends 6% smaller and its cell's b ends 8% shorter than in the measured structure from which it began. The calculation leaves out thermal and zero-point expansion."], "on_the_method": {"known_error": "Twenty donors' levels were 0.13 eV from measured ones on average, but the eight deeper than 0.1 eV were 0.3 off and the worst 1.2."}}, "run_times": {"this_property": ["Our DFT code, r²SCAN single point, 2 runs (66 atoms): 13 s (18 k-points) and 26 s (60 k-points) on 16 vCPUs (Intel Xeon).", "Our DFT code, r²SCAN single point with band energies, 4 runs (66 atoms): from 11 s (40 k-points, bands at 4 k-points) to 43 s (18 k-points, bands at 96 k-points) on 16 vCPUs, summing to 91 s.", "Our DFT code, HSE06 single point with band energies (66 atoms, 18 k-points, bands at 2 k-points): 4.5 min on 32 vCPUs (Intel Xeon).", "Our DFT code, r²SCAN DFPT Γ-point phonons, permittivity and Born charges with their ground state (66 atoms, 24 k-points, further k-points of its own for the field's response): 3.0 min on 16 vCPUs (AMD EPYC).", "pydefect, finite-size charge corrections, 13 runs: 2 to 4 s each on 4 vCPUs, summing to 36 s.", "Its runs, timed or not, include those on the perfect crystal, and the semilocal search for the defect's structures."]}}